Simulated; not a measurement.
{"formula": "C11H14N4O9Zn", "space_group": "P-1", "property": "effective masses", "method": {"name": "r²SCAN+rVV10 without spin–orbit coupling or phonons, as the bare bands' conductivity masses, averaged over each edge's carriers at 300 K", "program": "The DFT code and BoltzTraP2 26.3.1"}, "notes": ["A carrier's mass is the harmonic mean over directions.", "The distance to the next band is the least at one k-point, among the states within 0.1 eV of the edge.", "A density-of-states mass gives the effective density of states at 300 K, and can lie under the conductivity mass where a band isn't parabolic.", "Values are capped at 50 mₑ. A heavier mass is only rough, and the interpolation's noise can make it far too light.", "Coordinates of k are in the reciprocal axes of the conventional cell.", "The remaining notes are on the crystal's structure and ground state.", "The gap in r²SCAN+rVV10 is typically 20 to 30% too narrow, by our tests."], "caution": "Some of these results are doubtful; see the notes after them.", "structure": {"cell": {"a": 7.525, "b": 9.688, "c": 11.354, "alpha": 84.47, "beta": 70.04, "gamma": 71.88}, "sites": [["Zn", "2i", 0.2336, 0.4838, 0.3525], ["C", "2i", 0.0044, 0.7573, 0.4001], ["C", "2i", 0.1112, 0.5365, 0.7118], ["C", "2i", 0.1407, 0.1062, 0.5345], ["C", "2i", 0.1613, 0.3745, 0.1407], ["C", "2i", 0.1832, 0.0851, 0.4072], ["C", "2i", 0.2325, 0.9979, 0.6034], ["C", "2i", 0.3161, 0.9548, 0.3496], ["C", "2i", 0.3628, 0.9245, 0.2155], ["C", "2i", 0.3704, 0.8701, 0.5456], ["C", "2i", 0.4101, 0.8486, 0.4185], ["C", "2i", 0.4845, 0.7607, 0.6163], ["O", "2i", 0.0076, 0.8029, 0.0672], ["O", "2i", 0.053, 0.6478, 0.4674], ["O", "2i", 0.0751, 0.7545, 0.2834], ["O", "2i", 0.2633, 0.0256, 0.1562], ["O", "2i", 0.272, 0.9481, 0.9361], ["O", "2i", 0.3893, 0.3516, 0.4465], ["O", "2i", 0.4551, 0.535, 0.2171], ["O", "2i", 0.4594, 0.7827, 0.7281], ["O", "2i", 0.4867, 0.8127, 0.1631], ["N", "2i", -0.0089, 0.6305, 0.893], ["N", "2i", 0.0882, 0.4337, 0.2565], ["N", "2i", 0.1655, 0.5744, 0.7984], ["N", "2i", 0.3515, 0.3344, 0.0707], ["H", "2i", 0.0095, 0.3174, 0.0318], ["H", "2i", 0.0264, 0.7795, 0.1493], ["H", "2i", 0.1125, 0.1695, 0.354], ["H", "2i", 0.114, 0.8451, 0.0186], ["H", "2i", 0.1817, 0.0419, 0.9211], ["H", "2i", 0.2151, 0.4859, 0.6242], ["H", "2i", 0.1972, 0.0152, 0.7026], ["H", "2i", 0.2968, 0.9908, 0.0691], ["H", "2i", 0.347, 0.8984, 0.8544], ["H", "2i", 0.4004, 0.2699, 0.9938], ["H", "2i", 0.4415, 0.6377, 0.2018], ["H", "2i", 0.4482, 0.3322, 0.1149], ["H", "2i", 0.4028, 0.5141, 0.7919], ["H", "2i", 0.5165, 0.7493, 0.3725]], "relaxed_in": "r²SCAN+rVV10", "starting_structure": "a measured one from the Crystallography Open Database"}, "values": {"electron_mass_mₑ": 16, "electron_masses_by_direction_mₑ": {"at 8° from a": 7.0, "at 8° from the normal to the ab plane": 24, "normal to the ac plane": "over 50"}, "electron_density_of_states_mass_mₑ": 9.5, "effective_density_of_conduction_states_at_300_K_per_cm3": 7.3e+20, "conduction_bottom_at": "zone-boundary point k = (0, 0, 0.5)", "distance_to_the_next_conduction_band_eV": 0.02, "hole_mass_mₑ": "over 50", "hole_masses_by_direction_mₑ": {"at 3° from a": "over 50", "at 13° from the normal to the ab plane": "over 50", "at 12° from the normal to the ac plane": "over 50"}, "hole_density_of_states_mass_mₑ": 17, "effective_density_of_valence_states_at_300_K_per_cm3": 1.8e+21, "valence_top_at": "zone-boundary point k = (0, 0, 0.5)", "distance_to_the_next_valence_band_eV": 0.06}, "ground_state": {"method": "r²SCAN+rVV10", "program": "dft", "energy_above_hull_meV_per_atom": 144, "magnetic_order": "none"}, "notes_on_the_results": {"notes": ["Electrons, whose edge lies at the zone-boundary point k = (0, 0, 0.5): 6.95 mₑ at 8° from a, 24.1 at 8° from the normal to the ab plane and 410 normal to the ac plane, with a harmonic mean of 16.0. Their density-of-states mass, with all bands and valleys, is 9.49 mₑ. At the edge's own wavevector, the next band lies 0.30 eV higher. Among the states within 0.1 eV of the edge, that vertical distance falls to about 0.02 eV.", "Holes, whose edge lies at the zone-boundary point k = (0, 0, 0.5): 77 mₑ at 3° from a, 490 at 13° from the normal to the ab plane and 900 at 12° from the normal to the ac plane, with a harmonic mean of 190. Their density-of-states mass, with all bands and valleys, is 17.2 mₑ. At the edge's own wavevector, the next band lies 0.11 eV lower. Among the states within 0.1 eV of the edge, that vertical distance falls to about 0.06 eV.", "The remaining notes are on the crystal's structure and ground state.", "Its volume ends 7% smaller than in the measured structure from which it began. The calculation leaves out thermal and zero-point expansion."], "on_the_method": {"known_error": "We have no test on bands as narrow as its electrons' and holes', whose masses depend strongly on the functional, and whose real carriers often hop as small polarons."}}, "run_times": {"this_property": ["r²SCAN+rVV10 single point with band energies, 5 runs (78 atoms, 12 k-points): from 9 s (bands at 1 k-point) to 99 s (bands at 320 k-points) on 16 vCPUs (AMD EPYC), summing to 4.5 min.", "BoltzTraP2, band interpolation and Boltzmann transport (78 atoms, 6 bands, 112 irreducible k-points): 3 s on 4 vCPUs (AMD EPYC).", "Together these used 72 vCPU-minutes."]}}